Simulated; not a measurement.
{"property": "formation energy and charge levels of a defect in a 2D semiconductor or insulator", "host": "monolayer ZrS₂ (1T)", "formula": "ZrS2", "defect": "Nb on a site of Zr beside an adatom of H", "symbol": "Nb_Zr–H_ad", "series": ["Atoms on a site of Zr, beside an adatom of H, in monolayer ZrS₂, with what is put in changing", "Monolayers with Nb on the site of a cation beside H as an adatom, with the host changing"], "method": "Plane-wave PAW DFT in our DFT code, on a free-standing monolayer that repeats only in its plane, with no symmetry and no vibrations. r²SCAN+rVV10 made 96 rough relaxations in a cell of 36 sites at one k-point, from different sites, remade bonds, random moves and net spins, and from the lowest neutral shapes among 120 relaxations in a learned potential. The search had no starts from the learned potential PET-MAD. In 3,051 other cases its starts gave a neutral form over 0.1 eV (4% of a typical gap) below the other first starts' in 1.0%, and such a form of another defect in 2.4%. That test covered only neutral states. r²SCAN+rVV10 relaxed the lowest few at each charge in the main cell of 108 sites at Γ, and HSE06, which has no dispersion here, relaxed the lowest few of those, and each charge's shape at the next. r²SCAN+rVV10 also tried HSE06's lowest. rev-vdW-DF2 relaxed only r²SCAN+rVV10's lowest, or failing that HSE06's. Each of these three functionals has its own lattice, which is held. Forces were brought under 0.025 eV/Å. The charges from −2 to +2 were tried. The screened hybrid is a single point on HSE06's structure. It is r²SCAN with a share of exact exchange that follows the sheet's calculated screening, from 9% at short range to 100% at long range. Spin–orbit coupling is only in the values that name it, which are single points with any moment along the normal. Each listed charge's lowest state in the main cell was tested by our DFT code's search for lower electronic states. A charged cell is corrected to a lone defect by our own form of the dielectric-slab correction (after Komsa and others, Phys. Rev. X 4, 031044), with r²SCAN+rVV10's static polarisabilities and the far atoms' potentials.", "lab_check_and_known_error": "This kind missed its lab check for levels, sites and ionisation energies, and passed it for the type of doping. The levels were measured by tunnelling in Mo and W dichalcogenides on substrates, while these sheets are free, and are themselves uncertain by 0.1 to 0.35 eV. With spin–orbit shifts added, HSE06's one-electron levels missed 21 measured depths by 0.30 eV on average (14% of the gap, against a mark of 10%), mostly by being shallower, and ordered 87% of clearly different pairs rightly. Its charge transition levels missed 12 by 0.29 eV (15%), the screened hybrid's by 0.27 (14%), and both ordered only 55% rightly. HSE06 had the measured type of doping in 24 of 26 cases, and the site, shape or spin in 10 of 14, some of them measured on thicker crystals, and two hosts' ionisation energies missed by 3% on average. Before doubtful measurements were set aside those were 25 of 29, 10 of 15 and, for three hosts, 6%. No formation energy was checked against a measurement. In r²SCAN+rVV10, and mostly in Mo and W dichalcogenides, a cell about twice as large moved formation energies and levels by 0.02 eV on average (under 1% of the mean energy or gap), though a shallow carrier's can move by 0.2. In that functional VASP repeated 49 formation energies to 0.02 eV on average (0.7% of their mean size), and 99 levels to under 0.01 eV (0.3% of the gap). In 59 cases from across this kind, a search with three times the starts found an HSE06 state that was over 0.1 eV lower (4% of a typical gap) at 10 of 195 charges, by up to 0.85 eV, though at none in a Mo or W dichalcogenide.", "definitions": "A defect counts as named while its guests stay near their sites and no other atom leaves its own by most of a bond. Other defects of the same atoms, such as swaps, weren't searched in full. Charge transition levels are thermodynamic, between the lowest shapes and spins found at each charge, and include the weakly screened energy of charging a sheet in vacuum. Of the band gaps, only the screened hybrid's and G₀W₀'s have that energy too, so a level just beyond another method's edge (a negative depth) can be inside a free sheet's gap. The screened hybrid's depths can be a few tenths of an eV too large, as its gap is mostly wider than G₀W₀'s and lacks spin–orbit coupling. A substrate or a dielectric would narrow the gap, and make donors and acceptors shallower. A carrier spreads over the cell if its mean weight on the outer half of the atoms is over 60% of that on all. A charge that is only such a carrier isn't counted, and a method that doesn't hold a charge has no value for its levels. A defect that is positive at mid-gap acts as a donor, and one that is negative as an acceptor, while a neutral one may still be a deep trap. There two charges are given where a level lies within 0.1 eV, and a neutral defect's spread carrier counts as given up. The screening length is 2π times the in-plane polarisability. One-electron levels are Kohn–Sham eigenvalues above that method's valence band, aligned by the far atoms with no charge correction. They're among the ten bands on either side of the last filled one, less those that spread over the cell. Without spin or spin–orbit coupling each holds two electrons. HSE06's solid reservoirs have r²SCAN+rVV10's cells, which are scaled to its own minimum unless they hold layers, chains or molecules. In a limit that is rich in one of the host's elements, the monolayer sets the other's, and no further compound is considered. A method in which the monolayer is unstable against its elements has no such limits. Heights count from the bent sheet, and nearest atoms are in Å from the defect's middle, with z along the normal. Moments are Hirshfeld's. A small v is a vacancy.", "notes": ["In HSE06 the charge -1 is stable over less than 0.15 eV, which is within the method's error.", "In the screened hybrid the charge -2 is stable over less than 0.15 eV, which is within the method's error."], "host_values": {"lattice_constants_Å": {"HSE06": [3.678], "r²SCAN+rVV10": [3.678], "rev-vdW-DF2": [3.664]}, "bonds_in_HSE06_Å": {"Zr–S": [2.56]}, "band_gap_eV": {"HSE06": 2.05, "screened hybrid": 2.86, "r²SCAN+rVV10": 1.54, "rev-vdW-DF2": 1.14, "r²SCAN+rVV10 with spin–orbit coupling": 1.49, "G₀W₀ from r²SCAN, on HSE06's structure": 2.77}, "valence_band_from_the_vacuum_eV": {"HSE06": -7.11, "screened hybrid": -7.51, "r²SCAN+rVV10": -6.8, "rev-vdW-DF2": -6.59, "r²SCAN+rVV10 with spin–orbit coupling": -6.76}, "static_screening_length_in_r²SCAN+rVV10_Å": 122.3, "carriers_trapped_by_the_perfect_sheet": {"about": "In the same cells and methods, the sheet with no defect was searched for a pair of holes or of electrons that traps itself, from joined atoms and broken bonds, and in HSE06 for a single carrier, from a few distortions. A positive depth means that they are lower trapped than in the band, and a negative one that the state is metastable. No barrier to trapping was calculated, and none of this was checked against a measurement.", "states": [{"carriers": "two holes", "structure_in_HSE06": "Of the host's atoms, these have drawn together: S–S from 3.68 to 2.08 Å. Of the host's atoms, these have drawn apart: S–Zr from 2.56 to 3.67 Å (×2). The sheet bends by 0.3 Å across the cell.", "transition": "(+2/0)", "above_the_valence_band_eV": {"HSE06": -0.04, "screened hybrid": 0.24, "r²SCAN+rVV10": -0.44}}]}, "formation_energy_eV_per_formula_unit": {"HSE06": -5.29, "r²SCAN+rVV10": -5.19, "rev-vdW-DF2": -4.7}}, "formation_energy_when_neutral_eV": {"from bcc Nb, H₂ gas and hcp Zr": {"HSE06": 2.72, "r²SCAN+rVV10": 2.84, "rev-vdW-DF2": 2.7}, "on the two limits": "They are lower bounds, since a guest's own compounds with the host's elements may form first, which can raise them by several eV.", "Zr-rich, with Nb from bcc Nb and H from H₂ gas": {"HSE06": 2.72, "r²SCAN+rVV10": 2.84, "rev-vdW-DF2": 2.7}, "S-rich, with Nb from bcc Nb and H from H₂ gas": {"HSE06": -2.57, "r²SCAN+rVV10": -2.35, "rev-vdW-DF2": -2.0}}, "energy_to_part_it_into_its_two_neutral_defects_eV": {"HSE06": 0.49, "r²SCAN+rVV10": 0.31, "rev-vdW-DF2": 0.15}, "charge_with_the_Fermi_level_at_mid_gap": {"HSE06": "+1", "screened hybrid": "+1", "r²SCAN+rVV10": "+1", "rev-vdW-DF2": "+1"}, "charges_stable_within_the_gap": {"HSE06": [2, 1, 0, -1], "screened hybrid": [2, 1, 0, -1, -2]}, "charge_transition_levels": [{"transition": "(+2/+1)", "from_the_vacuum_eV": {"HSE06": -6.23, "screened hybrid": -6.24, "r²SCAN+rVV10": -6.16, "rev-vdW-DF2": -6.15, "r²SCAN+rVV10 with spin–orbit coupling": -6.16}, "above_the_valence_band_eV": {"HSE06": 0.88, "screened hybrid": 1.26, "r²SCAN+rVV10": 0.64, "rev-vdW-DF2": 0.45, "r²SCAN+rVV10 with spin–orbit coupling": 0.6}, "below_the_conduction_band_eV": {"HSE06": 1.18, "screened hybrid": 1.59, "r²SCAN+rVV10": 0.9, "rev-vdW-DF2": 0.69, "r²SCAN+rVV10 with spin–orbit coupling": 0.9}}, {"transition": "(+1/0)", "from_the_vacuum_eV": {"HSE06": -5.73, "screened hybrid": -5.77, "r²SCAN+rVV10": -5.72, "rev-vdW-DF2": -5.76, "r²SCAN+rVV10 with spin–orbit coupling": -5.72}, "above_the_valence_band_eV": {"HSE06": 1.38, "screened hybrid": 1.74, "r²SCAN+rVV10": 1.08, "rev-vdW-DF2": 0.83, "r²SCAN+rVV10 with spin–orbit coupling": 1.04}, "below_the_conduction_band_eV": {"HSE06": 0.68, "screened hybrid": 1.12, "r²SCAN+rVV10": 0.46, "rev-vdW-DF2": 0.3, "r²SCAN+rVV10 with spin–orbit coupling": 0.46}}, {"transition": "(0/-1)", "from_the_vacuum_eV": {"HSE06": -5.16, "screened hybrid": -5.2, "r²SCAN+rVV10": -5.25, "rev-vdW-DF2": -5.42, "r²SCAN+rVV10 with spin–orbit coupling": -5.25}, "above_the_valence_band_eV": {"HSE06": 1.95, "screened hybrid": 2.31, "r²SCAN+rVV10": 1.55, "rev-vdW-DF2": 1.18, "r²SCAN+rVV10 with spin–orbit coupling": 1.5}, "below_the_conduction_band_eV": {"HSE06": 0.1, "screened hybrid": 0.55, "r²SCAN+rVV10": -0.01, "rev-vdW-DF2": -0.04, "r²SCAN+rVV10 with spin–orbit coupling": -0.01}}, {"transition": "(-1/-2)", "caution": "Some of these results are doubtful; see the notes after them.", "from_the_vacuum_eV": {"HSE06": -4.73, "screened hybrid": -4.78, "r²SCAN+rVV10": -4.78, "rev-vdW-DF2": -4.93, "r²SCAN+rVV10 with spin–orbit coupling": -4.78}, "above_the_valence_band_eV": {"HSE06": 2.38, "screened hybrid": 2.72, "r²SCAN+rVV10": 2.02, "rev-vdW-DF2": 1.66, "r²SCAN+rVV10 with spin–orbit coupling": 1.98}, "below_the_conduction_band_eV": {"HSE06": -0.33, "screened hybrid": 0.13, "r²SCAN+rVV10": -0.48, "rev-vdW-DF2": -0.53, "r²SCAN+rVV10 with spin–orbit coupling": -0.48}, "notes_on_the_results": {"caution": ["At the charge -2 the same atoms were 0.2 eV lower as another defect, in r²SCAN+rVV10's rough search, which isn't counted."]}}], "agreement_of_the_methods": "HSE06, r²SCAN+rVV10 and rev-vdW-DF2 agree on the sign of the formation energy from the elements, and span 0.14 eV, or 5% of the largest. HSE06, screened hybrid, r²SCAN+rVV10 and rev-vdW-DF2 agree on its charge at mid-gap. From the vacuum, the 4 functionals' (+2/+1) levels span 0.09 eV, or 4% of HSE06's gap. From the vacuum, the 4 functionals' (+1/0) levels span 0.05 eV, or 2% of HSE06's gap. From the vacuum, the 4 functionals' (0/-1) levels span 0.26 eV, or 13% of HSE06's gap. From the vacuum, the 4 functionals' (-1/-2) levels span 0.20 eV, or 10% of HSE06's gap.", "states": [{"charge": 2, "method": "HSE06", "net_spin_μB": 0, "structure": "One Nb lies 0.14 Å along the normal and 0.29 Å sideways from a site of Zr, with 6 S at 2.28, 2.41 (×2), 2.48 (×2) and 2.76 Å and 6 Zr at 3.55 (×2), 3.70 (×2) and 4.06 (×2) Å. One H lies 1.26 Å beyond the sheet's outer plane of atoms, in line with a site of S along the normal, with 1 S at 1.34 Å. The Nb and the H are 3.68 Å apart.", "Bader_charges_e": ["Nb +2.10", "H +0.09"], "one_electron_levels_in_the_gap_eV": {"HSE06": ["1.89 (×2): empty, 38% on S, 36% on Zr, 26% on Nb", "1.97: empty, 40% on Zr, 39% on S, 21% on Nb"], "r²SCAN+rVV10 with spin–orbit coupling": ["1.29 (×2): empty", "1.33 (×2): empty", "1.39 (×2): empty"]}, "charge_correction_eV": 1.82, "nearest_atoms": ["Nb -1.02 0.59 -0.18", "H 1.02 -0.59 2.64", "S 1.00 -0.58 1.30", "S -2.63 1.52 -1.50", "S -0.78 2.44 1.35", "S -2.50 -0.54 1.35", "S 0.97 1.40 -1.41", "S -0.73 -1.54 -1.41", "Zr -2.65 3.74 0.07", "Zr -4.56 0.42 0.07", "Zr 3.04 0.49 -0.11", "Zr 1.10 -2.88 -0.11", "Zr 1.09 3.64 -0.09", "Zr -2.61 -2.76 -0.09", "S -0.76 -3.76 1.37", "S 2.88 2.54 1.38", "S 2.90 -3.78 1.38", "S 4.72 -0.62 1.38"]}, {"charge": 1, "method": "HSE06", "net_spin_μB": 1, "structure": "One Nb lies 0.09 Å along the normal and 0.18 Å sideways from a site of Zr, with 6 S at 2.42 (×2), 2.45, 2.55 (×2) and 2.58 Å and 6 Zr at 3.54 (×2), 3.69 (×2) and 3.95 (×2) Å. One H lies 1.29 Å beyond the sheet's outer plane of atoms, in line with a site of S along the normal, with 1 S at 1.35 Å. The Nb and the H are 3.48 Å apart.", "largest_moments_μB": ["Nb 0.68", "S 0.06"], "Bader_charges_e": ["Nb +1.95", "H +0.08"], "one_electron_levels_in_the_gap_eV": {"HSE06": ["0.74: up, filled, 48% on Nb, 40% on S, 12% on Zr", "1.96 (×2): up, empty, 41% on Zr, 38% on S, 20% on Nb"], "r²SCAN+rVV10 with spin–orbit coupling": ["0.85: filled", "1.36 (×2): empty"]}, "charge_correction_eV": 0.48, "nearest_atoms": ["Nb 0.99 0.57 0.04", "H -0.99 -0.57 2.66", "S -0.96 -0.55 1.31", "S 0.82 2.57 1.40", "S 2.64 -0.58 1.41", "S 0.83 -1.51 -1.41", "S 2.66 1.54 -1.47", "S -0.90 1.48 -1.41", "Zr 4.52 0.50 -0.01", "Zr 2.70 3.67 -0.02", "Zr -0.99 -2.84 -0.18", "Zr -2.95 0.56 -0.18", "Zr -1.01 3.66 -0.10", "Zr 2.66 -2.71 -0.09", "S 0.81 -3.74 1.36", "S -2.80 -3.73 1.35", "S -4.63 -0.56 1.35", "S -2.83 2.57 1.36"], "next_states_found": [{"higher_by_eV": {"HSE06": 0.03}, "net_spin_μB": 1, "structure": "One Nb lies 0.16 Å along the normal and 0.25 Å sideways from a site of Zr, with 6 S at 2.31, 2.49 (×2), 2.52 (×2) and 2.72 Å and 6 Zr at 3.56 (×2), 3.60 (×2) and 4.01 (×2) Å. One H lies 1.23 Å beyond the sheet's outer plane of atoms, in line with a site of S along the normal, with 1 S at 1.34 Å. The Nb and the H are 3.63 Å apart."}]}, {"charge": 0, "method": "HSE06", "net_spin_μB": 2, "structure": "One Nb lies 0.08 Å along the normal and 0.25 Å sideways from a site of Zr, with 6 S at 2.47 (×2), 2.51, 2.59 (×2) and 2.61 Å and 6 Zr at 3.39 (×2), 3.67 (×2) and 3.97 (×2) Å. One H lies 1.26 Å beyond the sheet's outer plane of atoms, in line with a site of S along the normal, with 1 S at 1.34 Å. The Nb and the H are 3.53 Å apart.", "largest_moments_μB": ["Nb 1.20", "Zr 0.14", "Zr 0.14", "S 0.11"], "Bader_charges_e": ["Nb +1.75", "H +0.06"], "one_electron_levels_in_the_gap_eV": {"HSE06": ["0.90: up, filled, 46% on Nb, 37% on S, 17% on Zr", "1.04: up, filled, 46% on Nb, 36% on S, 18% on Zr"], "r²SCAN+rVV10 with spin–orbit coupling": ["0.90: filled", "1.04: filled", "1.41: empty"]}, "nearest_atoms": ["Nb 1.04 0.60 0.04", "H -1.04 -0.60 2.63", "S -0.95 -0.54 1.29", "S -0.91 1.50 -1.41", "S 0.85 -1.53 -1.41", "S 2.67 -0.59 1.45", "S 0.82 2.62 1.45", "S 2.72 1.58 -1.54", "Zr 4.42 0.49 -0.04", "Zr 2.63 3.59 -0.04", "Zr -0.98 -2.81 -0.18", "Zr -2.93 0.57 -0.18", "Zr -1.00 3.65 -0.06", "Zr 2.66 -2.68 -0.06", "S -2.81 -3.73 1.36", "S -4.64 -0.56 1.36", "S 0.80 -3.74 1.38", "S -2.85 2.57 1.38"], "next_states_found": [{"higher_by_eV": {"HSE06": 0.2}, "net_spin_μB": 0, "structure": "One Nb lies 0.36 Å along the normal from a site of Zr, with 1 H at 1.69 Å, 6 S at 2.48 (×3) and 2.58 (×3) Å and 6 Zr at 3.69 Å. One H lies 2.05 Å along the normal from a site of Zr, with 1 Nb at 1.69 Å. The Nb and the H are 1.69 Å apart."}]}, {"charge": -1, "method": "HSE06", "net_spin_μB": 3, "structure": "One Nb lies 0.27 Å sideways from a site of Zr, with 6 S at 2.49, 2.52 (×2), 2.62 (×2) and 2.63 Å and 6 Zr at 3.35 (×2), 3.55 (×2) and 3.97 (×2) Å. One H lies 1.22 Å beyond the sheet's outer plane of atoms, in line with a site of S along the normal, with 1 S at 1.34 Å. The Nb and the H are 3.57 Å apart.", "largest_moments_μB": ["Nb 1.54", "Zr 0.20", "Zr 0.20", "S 0.12", "Zr 0.11", "Zr 0.11", "S 0.09"], "Bader_charges_e": ["Nb +1.59", "H +0.05"], "one_electron_levels_in_the_gap_eV": {"HSE06": ["1.15: up, filled, 41% on Nb, 36% on S, 22% on Zr", "1.23: up, filled, 42% on Nb, 35% on S, 23% on Zr", "1.37: up, filled, 42% on Nb, 35% on S, 23% on Zr"], "r²SCAN+rVV10 with spin–orbit coupling": ["1.04: filled", "1.15: filled", "1.22: filled"]}, "charge_correction_eV": 0.4, "nearest_atoms": ["Nb 1.07 0.61 -0.03", "H -1.07 -0.61 2.56", "S -0.94 -0.54 1.23", "S 2.76 1.59 -1.57", "S 0.84 -1.55 -1.48", "S -0.92 1.51 -1.48", "S 0.85 2.61 1.48", "S 2.69 -0.57 1.49", "Zr 4.41 0.50 -0.02", "Zr 2.64 3.57 -0.02", "Zr 2.62 -2.58 -0.04", "Zr -0.92 3.56 -0.04", "Zr -2.90 0.57 -0.25", "Zr -0.96 -2.80 -0.24", "S -4.62 -0.56 1.31", "S -2.80 -3.72 1.32", "S -2.84 2.53 1.35", "S 0.78 -3.73 1.35"], "next_states_found": [{"higher_by_eV": {"HSE06": 0.08}, "net_spin_μB": 1, "structure": "One Nb lies 0.29 Å along the normal from a site of Zr, with 1 H at 1.70 Å, 6 S at 2.55 (×2), 2.59 (×3) and 2.62 Å and 6 Zr at 3.59 (×2), 3.62 (×2) and 3.66 (×2) Å. One H lies 1.99 Å along the normal and 0.07 Å sideways from a site of Zr, with 1 Nb at 1.70 Å. The Nb and the H are 1.70 Å apart."}, {"higher_by_eV": {"HSE06": 0.18}, "net_spin_μB": 1, "structure": "One Nb lies 0.09 Å along the normal and 0.32 Å sideways from a site of Zr, with 6 S at 2.46 (×2), 2.50 and 2.62 (×3) Å and 6 Zr at 3.27 (×2), 3.63 (×2) and 4.01 (×2) Å. One H lies 1.24 Å beyond the sheet's outer plane of atoms, in line with a site of S along the normal, with 1 S at 1.34 Å. The Nb and the H are 3.56 Å apart."}]}, {"charge": -2, "method": "HSE06", "net_spin_μB": 2, "structure": "One Nb lies 0.22 Å along the normal from a site of Zr, with 1 H at 1.72 Å, 6 S at 2.61 Å and 6 Zr at 3.57 Å. One H lies 1.94 Å along the normal from a site of Zr, with 1 Nb at 1.72 Å. The Nb and the H are 1.71 Å apart.", "largest_moments_μB": ["Nb 1.05", "Zr 0.08", "Zr 0.08", "Zr 0.08", "Zr 0.08", "Zr 0.08", "Zr 0.08"], "Bader_charges_e": ["Nb +1.61", "H -0.20"], "one_electron_levels_in_the_gap_eV": {"HSE06": ["0.18: up, filled, 50% on S, 17% on H, 17% on Nb, 15% on Zr", "1.36 (×2): up, filled, 40% on Nb, 34% on S, 23% on Zr", "0.34: down, filled, 49% on S, 20% on H, 16% on Zr, 15% on Nb"], "r²SCAN+rVV10 with spin–orbit coupling": ["0.14: filled", "0.26: filled", "1.22 (×2): filled"]}, "charge_correction_eV": 1.76, "nearest_atoms": ["Nb 0.00 0.00 0.32", "H 0.00 0.00 2.03", "S 1.96 -1.13 1.63", "S -1.96 -1.13 1.63", "S 0.00 2.26 1.63", "S 1.77 1.02 -1.33", "S -1.77 1.02 -1.33", "S 0.00 -2.04 -1.33", "Zr 1.78 -3.08 0.09", "Zr 3.56 0.00 0.09", "Zr 1.78 3.09 0.09", "Zr -1.78 -3.08 0.09", "Zr -1.78 3.09 0.09", "Zr -3.56 0.00 0.08"]}], "lowest_neutral_shapes_of_the_search": [{"method": "r²SCAN+rVV10, roughly, in the small cell", "above_the_lowest_eV": 0.0, "net_spin_μB": 2, "structure": "One Nb lies 0.08 Å along the normal and 0.27 Å sideways from a site of Zr, with 6 S at 2.46 (×2), 2.50, 2.59 (×2) and 2.64 Å and 6 Zr at 3.38 (×2), 3.67 (×2) and 3.99 (×2) Å. One H lies 1.28 Å beyond the sheet's outer plane of atoms, in line with a site of S along the normal, with 1 S at 1.35 Å. The Nb and the H are 3.55 Å apart."}, {"method": "r²SCAN+rVV10, roughly, in the small cell", "above_the_lowest_eV": 0.08, "net_spin_μB": 0, "structure": "One Nb lies 0.34 Å along the normal from a site of Zr, with 1 H at 1.70 Å, 6 S at 2.49 (×3) and 2.59 (×3) Å and 6 Zr at 3.69 Å. One H lies 2.04 Å along the normal from a site of Zr, with 1 Nb at 1.70 Å. The Nb and the H are 1.70 Å apart."}, {"method": "r²SCAN+rVV10, roughly, in the small cell", "above_the_lowest_eV": 0.34, "net_spin_μB": 2, "structure": "One Nb lies 0.05 Å along the normal and 0.19 Å sideways from a site of Zr, with 6 S at 2.47, 2.50 (×2), 2.53, 2.55 and 3.00 Å and 6 Zr at 3.45 (×2), 3.69 (×2), 3.86 and 3.88 Å. One H lies 1.98 Å along the normal and 0.98 Å sideways from a site of Zr, with 1 S at 1.37 Å. The Nb and the H are 2.36 Å apart."}, {"method": "r²SCAN+rVV10, roughly, in the small cell", "above_the_lowest_eV": 0.67, "net_spin_μB": 0, "structure": "One Nb lies 0.15 Å along the normal and 0.35 Å sideways from a site of Zr, with 5 S at 2.36, 2.44 (×2), 2.46 and 2.61 Å and 6 Zr at 3.23, 3.53, 3.59, 3.76 and 4.01 (×2) Å. From it, that site's other neighbours are 1 S at 3.29 Å. One H lies 1.85 Å along the normal and 1.05 Å sideways from a site of Zr, with 1 S at 1.36 Å. The Nb and the H are 2.43 Å apart."}], "run_times": ["r²SCAN+rVV10 single point in our DFT code (36 atoms): 11 s on 4 vCPUs (AMD EPYC).", "r²SCAN+rVV10 rough relaxations of the search, up to eight in turn, in our DFT code, 16 runs (37 atoms): 162 to 1,082 s each on 4 vCPUs (AMD EPYC 9755).", "relaxations with a learned potential, and not DFT (37 atoms): 6 s on one shared H100.", "r²SCAN+rVV10 single point in our DFT code, 7 runs (108 to 109 atoms): 44 to 213 s each on 16 vCPUs (AMD EPYC, AMD EPYC 9755).", "r²SCAN+rVV10 relaxation in our DFT code, 13 runs (109 atoms): 168 to 694 s each on 16 vCPUs (AMD EPYC 9755, Intel Xeon 6975P-C).", "HSE06 single point in our DFT code (108 atoms): 15 s on one H200.", "HSE06 relaxation in our DFT code, 13 runs (109 atoms): 17 to 35 s each on one H100.", "HSE06 search for a lower electronic state in our DFT code, 7 runs (109 atoms): 39 to 69 s each on one H100.", "r²SCAN+rVV10 search for a lower electronic state in our DFT code, 7 runs (109 atoms): 372 to 1,774 s each on 16 vCPUs (AMD EPYC 9755).", "screened hybrid single point in our DFT code (108 atoms): 37 s on one H200.", "screened hybrid single point with a search for a lower electronic state in our DFT code, 5 runs (109 atoms): 48 to 151 s each on one H100.", "rev-vdW-DF2 single point in our DFT code (108 atoms): 35 s on 16 vCPUs (AMD EPYC).", "rev-vdW-DF2 relaxation with a search for a lower electronic state in our DFT code, 5 runs (109 atoms): 195 to 598 s each on 16 vCPUs (AMD EPYC 9755, Intel Xeon 6975P-C).", "r²SCAN+rVV10 spin–orbit single point in our DFT code (108 atoms): 15 s on one H200.", "r²SCAN+rVV10 spin–orbit single point with a search for a lower electronic state in our DFT code, 5 runs (109 atoms): 28 to 53 s each on one H100."]}